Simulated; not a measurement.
{"formula": "CaLaAgF6", "space_group": "P3", "property": "elastic stiffness", "method": {"name": "r²SCAN, from the stresses under small strains with the atoms relaxed, at 0 K", "program": "dft", "known_error": "In our tests of r²SCAN on semiconductors and insulators without moments, the bulk modulus was typically 6% from the measured one (167 crystals), and the shear modulus 4%, mostly too high (57)."}, "notes": ["The remaining notes are on the crystal's structure and ground state.", "r²SCAN puts Cu's and Ag's filled d levels too high, so such a compound's gap is typically 1 to 2 eV too narrow, and can close."], "caution": "Some of these results are doubtful; see the notes after them.", "structure": {"cell": {"a": 6.218, "c": 3.694}, "sites": [["Ag", "1a", 0, 0, 0], ["Ca", "1b", "1/3", "2/3", 0.398], ["La", "1c", "2/3", "1/3", 0.8902], ["F", "3d", 0.0885, 0.6808, 0.8964], ["F", "3d", 0.3902, 0.0828, 0.3924]], "relaxed_in": "r²SCAN", "starting_structure": "a calculated one, made by putting other elements into a structure from the Materials Project or the Crystallography Open Database and relaxing it with the learned potential PET-OMat"}, "values": {"bulk_modulus_GPa": null, "shear_modulus_GPa": null, "young_modulus_GPa": null, "poisson_ratio": null, "elastically_stable": null, "elastic_constants_GPa": null, "density_g_per_cm3": 5.38}, "ground_state": {"method": "r²SCAN", "program": "dft", "energy_above_hull_meV_per_atom": 15, "magnetic_order": "none"}, "notes_on_the_results": {"notes": ["A strain of about 1% moves atoms by up to 0.23 Å, too far for the stresses to be taken as linear in it, so there are no reliable elastic constants. The crystal is very soft along that motion, or unstable. Atoms of the site Ag move furthest, one of them roughly along c, under the strain ε₃ = −1%, ε₄ = −1.5% (x along a and y in the plane of a and b).", "A linear fit to the stresses all the same gives, in GPa, C₁₁ = 124, C₁₂ = 64.6, C₁₃ = 42.6, C₃₃ = 104, C₄₄ = 34.8, C₁₄ = −0.1, C₁₅ = 1.3 (atoms relaxed under strains of about 1%, x along a and y in the plane of a and b). Hill's mean of those gives a bulk modulus of 71.4 GPa and a shear modulus of 33.0 GPa. These numbers may be far off, and don't count as results."]}, "run_times": {"this_property": ["r²SCAN relaxation in a fixed cell for the elastic constants, 4 runs (9 atoms, 162 k-points): from 18 s (5 steps) to 26 s (7 steps) on 16 vCPUs (AMD EPYC), summing to 87 s."]}}